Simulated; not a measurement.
{"formula": "TaB2", "space_group": "P6/mmm", "property": "core-level shift in X-ray photoemission", "of": {"line": "B 1s", "reference": "ZrB₂, in space group 191"}, "method": {"name": "r²SCAN without spin–orbit coupling, with a core electron lifted to the Fermi level on one atom in a supercell of 81 atoms, and the valence electrons relaxed (ΔSCF). Our own script subtracts the reference crystal's result", "program": "VASP 6.6.1", "known_error": "In our tests on 43 lines of metals it missed the measured shifts by 0.3 eV on average, and Pd's and Pt's in intermetallics were about 0.6 too high."}, "notes": ["A positive shift is a higher binding energy than the reference's. The initial-state part is from the level's depth in the ground state, and the screening part is positive where the hole is screened less well than in the reference. Satellites, vibrations and surfaces are left out.", "The level's depth is from the crystal's own cell, and the screening part from two runs of the supercell with the same settings, with the hole and without. There the hole's atom is a species of its own, and the others may have softer PAW files.", "The reference was calculated at its measured structure."], "structure": {"cell": {"a": 3.09, "c": 3.306}, "sites": [["Ta", "1a", 0, 0, 0], ["B", "2d", "1/3", "2/3", 0.5]], "relaxed_in": "r²SCAN", "starting_structure": "a measured one from the Crystallography Open Database"}, "values": {"binding_energy_from_the_fermi_level_eV": 189.02, "binding_energy_shift_eV": 1.12, "initial_state_part_eV": 1.23, "screening_part_eV": -0.11, "counted_from": "the Fermi level", "reference_counted_from": "the Fermi level"}, "ground_state": {"method": "r²SCAN", "program": "our DFT code", "energy_above_hull_meV_per_atom": 65, "magnetic_order": "none"}, "run_times": {"this_property": ["VASP, r²SCAN ground state with its core levels, 2 runs (3 atoms): 24 s (8,820 k-points) and 29 s (8,379 k-points) on 16 vCPUs (AMD EPYC).", "VASP, r²SCAN ΔSCF core-level binding energy from a ground state and a core-hole run, 2 runs (81 atoms): 7.2 min (4×4×4 k-mesh) and 12 min (48 k-points) on 16 vCPUs.", "Together these used 5.4 vCPU-hours.", "Its runs, timed or not, include those on its reference."]}}